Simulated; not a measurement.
{"material": "amorphous Ga₀.₉Sc₀.₁O₀.₉₁N₀.₃₉ on 4H-SiC", "family": "amorphous insulators on GaN and silicon carbide", "design": {"channel": "4H-SiC", "host": "Ga", "guest": "Sc", "share": 0.1, "nitrogen": 0.3}, "what": "one periodic stack of amorphous Ga₀.₉Sc₀.₁O₀.₉₁N₀.₃₉ and 4H-SiC(0001), with two interfaces", "formula": "Ga46Sc5C120H24N23O54Si120", "method": "Quenched from the melt with the learned potential PET-MAD, and partly relaxed in r²SCAN with the channel's inner planes held. The barriers use this stack's line-up, HSE06 edges for the channel, and dielectric-dependent PBE0 edges for the vibrating glass. The channel is two mirrored halves, whose backs are capped with hydrogen and face each other across a gap.", "check_against_measurements": {"summary": "Barriers for holes were compared with 18 photoemission values from three groups, mostly of simple oxides on GaN. A change of insulator within one group's values was 0.63 eV off, against 1.03 eV for predicting no change, but among the metal oxides alone it was hardly better than predicting no change. Barriers for electrons failed the same check (1.6 eV off, no better than no change), and oxynitrides, the interface's own dipole and the other properties are unchecked.", "properties": {"barrier for holes": {"bar": "missed, with an error in a change of 0.63 eV, where 0.5 was allowed and predicting no change gives 1.03", "least_change_taken_as_resolved": "0.65 eV"}}, "failed": {"barrier for electrons": "an error in a change of 1.63 eV, against a bar of 0.50 and 1.60 for predicting no change"}}, "known_limit": "Against 12 measured cases on GaN and SiC, ten of this method's conduction edges were within about 0.8 eV, as often high as low. MgO's was about 3 eV too low, and that of an oxide of Al and Ti 1.5 eV too high. So a change in the barrier for electrons between insulators was no better than predicting none.", "caveats": ["By our own rule, a cell is partly crystallised if its cations' strongest Bragg peak is over half a perfect crystal's. Glassy ones have 0.15 to 0.4 of it, and some lie between.", "The hybrid's gaps of these glasses can miss those of real films by about 2 eV either way. Silica's is 9.9 eV against a measured 8.9 (Afanas'ev and Stesmans, 2000), and MgO's barriers on GaN are 2.3 eV for holes and 0.1 for electrons, against a measured 1.2 and 2.8 (Supardan and colleagues, 2019)."], "quench_ps": 14.4, "partly_crystallised": false, "strongest_bragg_peak_of_the_cations": 0.194, "barriers_ev": {"electrons": -1.217, "holes": 1.655}, "r2scan_gap_at_one_k_point_ev": 1.74, "largest_force_left_ev_angstrom": 0.069, "structure_from_learned_potential": {"lattice_angstrom": [[9.228, 5.328, 0.0], [-9.228, 5.328, 0.0], [0.0, 0.0, 45.603]], "sites_fractional": [["Si", 0.9956, 0.498, 0.6022], ["Si", 0.1619, 0.8331, 0.6022], ["Si", 0.0004, 0.9999, 0.602], ["Si", 0.1639, 0.3347, 0.599], ["Si", 0.3307, 0.6696, 0.6008], ["Si", 0.3336, 0.1678, 0.6033], ["Si", 0.4993, 0.5028, 0.5997], ["Si", 0.6681, 0.8334, 0.5992], ["Si", 0.4999, 0.0001, 0.6022], ["Si", 0.6636, 0.3327, 0.6018], ["Si", 0.8295, 0.6634, 0.6014], ["Si", 0.831, 0.1656, 0.6], ["C", 0.1624, 0.6665, 0.5879], ["C", 0.3315, 0.9996, 0.5889], ["C", 0.1668, 0.1673, 0.5878], ["C", 0.332, 0.5031, 0.5866], ["C", 0.4992, 0.8338, 0.5873], ["C", 0.4984, 0.3341, 0.5875], ["C", 0.6659, 0.6664, 0.5864], ["C", 0.8344, 0.0009, 0.5868], ["C", 0.6638, 0.1661, 0.5874], ["C", 0.8308, 0.4978, 0.5875], ["C", 0.9976, 0.832, 0.5876], ["C", 0.9968, 0.3337, 0.587], ["Si", 0.1655, 0.6668, 0.5461], ["Si", 0.3328, 0.0, 0.5466], ["Si", 0.1669, 0.1664, 0.5462], ["Si", 0.3334, 0.5008, 0.5454], ["Si", 0.4996, 0.8335, 0.5458], ["Si", 0.4997, 0.3332, 0.5461], ["Si", 0.6667, 0.6664, 0.5454], ["Si", 0.8339, 0.0003, 0.5456], ["Si", 0.6657, 0.1665, 0.546], ["Si", 0.8331, 0.4995, 0.5461], ["Si", 0.9998, 0.8331, 0.5461], ["Si", 0.9992, 0.3335, 0.5456], ["C", 0.1667, 0.5, 0.532], ["C", 0.3333, 0.8333, 0.532], ["C", 0.1667, 1.0, 0.532], ["C", 0.3333, 0.3333, 0.532], ["C", 0.5, 0.6667, 0.532], ["C", 0.5, 0.1667, 0.532], ["C", 0.6667, 0.5, 0.532], ["C", 0.8333, 0.8333, 0.532], ["C", 0.6667, 1.0, 0.532], ["C", 0.8333, 0.3333, 0.532], ["C", 0.0, 0.6667, 0.532], ["C", 0.0, 0.1667, 0.532], ["Si", 0.1667, 0.5, 0.4905], ["Si", 0.3333, 0.8333, 0.4905], ["Si", 0.1667, 1.0, 0.4905], ["Si", 0.3333, 0.3333, 0.4905], ["Si", 0.5, 0.6667, 0.4905], ["Si", 0.5, 0.1667, 0.4905], ["Si", 0.6667, 0.5, 0.4905], ["Si", 0.8333, 0.8333, 0.4905], ["Si", 0.6667, 1.0, 0.4905], ["Si", 0.8333, 0.3333, 0.4905], ["Si", 0.0, 0.6667, 0.4905], ["Si", 0.0, 0.1667, 0.4905], ["C", 0.1667, 0.6667, 0.4767], ["C", 0.3333, 0.0, 0.4767], ["C", 0.1667, 0.1667, 0.4767], ["C", 0.3333, 0.5, 0.4767], ["C", 0.5, 0.8333, 0.4767], ["C", 0.5, 0.3333, 0.4767], ["C", 0.6667, 0.6667, 0.4767], ["C", 0.8333, 0.0, 0.4767], ["C", 0.6667, 0.1667, 0.4767], ["C", 0.8333, 0.5, 0.4767], ["C", 0.0, 0.8333, 0.4767], ["C", 0.0, 0.3333, 0.4767], ["Si", 0.1667, 0.6667, 0.4353], ["Si", 0.3333, 0.0, 0.4353], ["Si", 0.1667, 0.1667, 0.4353], ["Si", 0.3333, 0.5, 0.4353], ["Si", 0.5, 0.8333, 0.4353], ["Si", 0.5, 0.3333, 0.4353], ["Si", 0.6667, 0.6667, 0.4353], ["Si", 0.8333, 0.0, 0.4353], ["Si", 0.6667, 0.1667, 0.4353], ["Si", 0.8333, 0.5, 0.4353], ["Si", 0.0, 0.8333, 0.4353], ["Si", 0.0, 0.3333, 0.4353], ["C", 1.0, 0.5, 0.4216], ["C", 0.1667, 0.8333, 0.4216], ["C", 0.0, 0.0, 0.4216], ["C", 0.1667, 0.3333, 0.4216], ["C", 0.3333, 0.6667, 0.4216], ["C", 0.3333, 0.1667, 0.4216], ["C", 0.5, 0.5, 0.4216], ["C", 0.6667, 0.8333, 0.4216], ["C", 0.5, 1.0, 0.4216], ["C", 0.6667, 0.3333, 0.4216], ["C", 0.8333, 0.6667, 0.4216], ["C", 0.8333, 0.1667, 0.4216], ["Si", 1.0, 0.5, 0.3801], ["Si", 0.1667, 0.8333, 0.3801], ["Si", 0.0, 0.0, 0.3801], ["Si", 0.1667, 0.3333, 0.3801], ["Si", 0.3333, 0.6667, 0.3801], ["Si", 0.3333, 0.1667, 0.3801], ["Si", 0.5, 0.5, 0.3801], ["Si", 0.6667, 0.8333, 0.3801], ["Si", 0.5, 1.0, 0.3801], ["Si", 0.6667, 0.3333, 0.3801], ["Si", 0.8333, 0.6667, 0.3801], ["Si", 0.8333, 0.1667, 0.3801], ["C", 0.1667, 0.6667, 0.3662], ["C", 0.3333, 0.0, 0.3662], ["C", 0.1667, 0.1667, 0.3662], ["C", 0.3333, 0.5, 0.3662], ["C", 0.5, 0.8333, 0.3662], ["C", 0.5, 0.3333, 0.3662], ["C", 0.6667, 0.6667, 0.3662], ["C", 0.8333, 0.0, 0.3662], ["C", 0.6667, 0.1667, 0.3662], ["C", 0.8333, 0.5, 0.3662], ["C", 0.0, 0.8333, 0.3662], ["C", 0.0, 0.3333, 0.3662], ["H", 0.1667, 0.6667, 0.3428], ["H", 0.3333, 0.0, 0.3428], ["H", 0.1667, 0.1667, 0.3428], ["H", 0.3333, 0.5, 0.3428], ["H", 0.5, 0.8333, 0.3428], ["H", 0.5, 0.3333, 0.3428], ["H", 0.6667, 0.6667, 0.3428], ["H", 0.8333, 0.0, 0.3428], ["H", 0.6667, 0.1667, 0.3428], ["H", 0.8333, 0.5, 0.3428], ["H", 0.0, 0.8333, 0.3428], ["H", 0.0, 0.3333, 0.3428], ["Si", 0.998, 0.501, 0.9996], ["Si", 0.166, 0.8378, 0.9986], ["Si", 0.0013, 0.0087, 0.9993], ["Si", 0.1669, 0.3346, 0.0003], ["Si", 0.3334, 0.6741, 0.9992], ["Si", 0.3345, 0.1705, 0.9996], ["Si", 0.4988, 0.5031, 0.0002], ["Si", 0.6685, 0.837, 0.9998], ["Si", 0.5012, 0.0074, 0.9983], ["Si", 0.6644, 0.3407, 0.0026], ["Si", 0.8356, 0.6716, 0.9999], ["Si", 0.8287, 0.1735, 0.0004], ["C", 0.1655, 0.6698, 0.013], ["C", 0.3331, 0.0027, 0.013], ["C", 0.1674, 0.1701, 0.0139], ["C", 0.3308, 0.5045, 0.0133], ["C", 0.5009, 0.8381, 0.0126], ["C", 0.496, 0.3368, 0.015], ["C", 0.6675, 0.6704, 0.014], ["C", 0.8331, 0.0056, 0.0131], ["C", 0.6643, 0.1711, 0.0147], ["C", 0.8362, 0.5057, 0.0144], ["C", 0.0013, 0.8408, 0.0128], ["C", 0.9999, 0.3356, 0.0133], ["Si", 0.1665, 0.6673, 0.0547], ["Si", 0.3335, 0.0005, 0.0546], ["Si", 0.1669, 0.1671, 0.0552], ["Si", 0.3328, 0.5009, 0.0549], ["Si", 0.4999, 0.8341, 0.0546], ["Si", 0.4989, 0.3337, 0.0556], ["Si", 0.6669, 0.6672, 0.0551], ["Si", 0.8333, 0.0007, 0.0549], ["Si", 0.6657, 0.1666, 0.0555], ["Si", 0.8343, 0.5015, 0.0554], ["Si", 0.0006, 0.835, 0.0546], ["Si", 0.0001, 0.3338, 0.0551], ["C", 0.1667, 0.5, 0.0689], ["C", 0.3333, 0.8333, 0.0689], ["C", 0.1667, 1.0, 0.0689], ["C", 0.3333, 0.3333, 0.0689], ["C", 0.5, 0.6667, 0.0689], ["C", 0.5, 0.1667, 0.0689], ["C", 0.6667, 0.5, 0.0689], ["C", 0.8333, 0.8333, 0.0689], ["C", 0.6667, 1.0, 0.0689], ["C", 0.8333, 0.3333, 0.0689], ["C", 0.0, 0.6667, 0.0689], ["C", 0.0, 0.1667, 0.0689], ["Si", 0.1667, 0.5, 0.1104], ["Si", 0.3333, 0.8333, 0.1104], ["Si", 0.1667, 1.0, 0.1104], ["Si", 0.3333, 0.3333, 0.1104], ["Si", 0.5, 0.6667, 0.1104], ["Si", 0.5, 0.1667, 0.1104], ["Si", 0.6667, 0.5, 0.1104], ["Si", 0.8333, 0.8333, 0.1104], ["Si", 0.6667, 1.0, 0.1104], ["Si", 0.8333, 0.3333, 0.1104], ["Si", 0.0, 0.6667, 0.1104], ["Si", 0.0, 0.1667, 0.1104], ["C", 0.1667, 0.6667, 0.1243], ["C", 0.3333, 0.0, 0.1243], ["C", 0.1667, 0.1667, 0.1243], ["C", 0.3333, 0.5, 0.1243], ["C", 0.5, 0.8333, 0.1243], ["C", 0.5, 0.3333, 0.1243], ["C", 0.6667, 0.6667, 0.1243], ["C", 0.8333, 0.0, 0.1243], ["C", 0.6667, 0.1667, 0.1243], ["C", 0.8333, 0.5, 0.1243], ["C", 0.0, 0.8333, 0.1243], ["C", 0.0, 0.3333, 0.1243], ["Si", 0.1667, 0.6667, 0.1656], ["Si", 0.3333, 0.0, 0.1656], ["Si", 0.1667, 0.1667, 0.1656], ["Si", 0.3333, 0.5, 0.1656], ["Si", 0.5, 0.8333, 0.1656], ["Si", 0.5, 0.3333, 0.1656], ["Si", 0.6667, 0.6667, 0.1656], ["Si", 0.8333, 0.0, 0.1656], ["Si", 0.6667, 0.1667, 0.1656], ["Si", 0.8333, 0.5, 0.1656], ["Si", 0.0, 0.8333, 0.1656], ["Si", 0.0, 0.3333, 0.1656], ["C", 1.0, 0.5, 0.1793], ["C", 0.1667, 0.8333, 0.1793], ["C", 0.0, 0.0, 0.1793], ["C", 0.1667, 0.3333, 0.1793], ["C", 0.3333, 0.6667, 0.1793], ["C", 0.3333, 0.1667, 0.1793], ["C", 0.5, 0.5, 0.1793], ["C", 0.6667, 0.8333, 0.1793], ["C", 0.5, 1.0, 0.1793], ["C", 0.6667, 0.3333, 0.1793], ["C", 0.8333, 0.6667, 0.1793], ["C", 0.8333, 0.1667, 0.1793], ["Si", 1.0, 0.5, 0.2208], ["Si", 0.1667, 0.8333, 0.2208], ["Si", 0.0, 0.0, 0.2208], ["Si", 0.1667, 0.3333, 0.2208], ["Si", 0.3333, 0.6667, 0.2208], ["Si", 0.3333, 0.1667, 0.2208], ["Si", 0.5, 0.5, 0.2208], ["Si", 0.6667, 0.8333, 0.2208], ["Si", 0.5, 1.0, 0.2208], ["Si", 0.6667, 0.3333, 0.2208], ["Si", 0.8333, 0.6667, 0.2208], ["Si", 0.8333, 0.1667, 0.2208], ["C", 0.1667, 0.6667, 0.2347], ["C", 0.3333, 0.0, 0.2347], ["C", 0.1667, 0.1667, 0.2347], ["C", 0.3333, 0.5, 0.2347], ["C", 0.5, 0.8333, 0.2347], ["C", 0.5, 0.3333, 0.2347], ["C", 0.6667, 0.6667, 0.2347], ["C", 0.8333, 0.0, 0.2347], ["C", 0.6667, 0.1667, 0.2347], ["C", 0.8333, 0.5, 0.2347], ["C", 0.0, 0.8333, 0.2347], ["C", 0.0, 0.3333, 0.2347], ["H", 0.1667, 0.6667, 0.2581], ["H", 0.3333, 0.0, 0.2581], ["H", 0.1667, 0.1667, 0.2581], ["H", 0.3333, 0.5, 0.2581], ["H", 0.5, 0.8333, 0.2581], ["H", 0.5, 0.3333, 0.2581], ["H", 0.6667, 0.6667, 0.2581], ["H", 0.8333, 0.0, 0.2581], ["H", 0.6667, 0.1667, 0.2581], ["H", 0.8333, 0.5, 0.2581], ["H", 0.0, 0.8333, 0.2581], ["H", 0.0, 0.3333, 0.2581], ["N", 0.1965, 0.175, 0.8989], ["Ga", 0.6327, 0.1998, 0.9451], ["Sc", 0.4876, 0.1633, 0.6698], ["Ga", 0.6758, 0.9542, 0.7699], ["Ga", 0.7551, 0.4652, 0.8281], ["Ga", 0.0031, 0.6434, 0.8787], ["Ga", 0.0293, 0.3908, 0.7306], ["O", 0.7089, 0.1121, 0.7956], ["O", 0.2442, 0.6912, 0.6933], ["O", 0.9918, 0.4877, 0.6387], ["Ga", 0.569, 0.7853, 0.8342], ["O", 0.2995, 0.4809, 0.9075], ["N", 0.3311, 0.6792, 0.9595], ["N", 0.4197, 0.6325, 0.8579], ["O", 0.6484, 0.2867, 0.7504], ["Ga", 0.8639, 0.9759, 0.7072], ["Ga", 0.6919, 0.1671, 0.7252], ["Ga", 0.3016, 0.4709, 0.8329], ["N", 0.6662, 0.8096, 0.7969], ["O", 0.3275, 0.1677, 0.9638], ["Ga", 0.7936, 0.2989, 0.7779], ["N", 0.081, 0.5773, 0.9075], ["O", 0.9465, 0.7669, 0.8124], ["Ga", 0.076, 0.5114, 0.8213], ["O", 0.2936, 0.4153, 0.6845], ["O", 0.0063, 0.3798, 0.6898], ["O", 0.6349, 0.53, 0.8158], ["O", 0.8204, 0.1856, 0.9645], ["N", 0.1405, 0.6728, 0.8468], ["O", 0.766, 0.0601, 0.6891], ["Ga", 0.3621, 0.2107, 0.872], ["O", 0.005, 0.9931, 0.6375], ["N", 0.171, 0.3446, 0.7446], ["Ga", 0.9278, 0.3957, 0.925], ["Ga", 0.8159, 0.6711, 0.7156], ["O", 0.1207, 0.3981, 0.8539], ["N", 0.4981, 0.994, 0.6406], ["O", 0.3828, 0.6924, 0.7476], ["N", 0.8093, 0.6534, 0.7554], ["N", 0.1667, 0.8017, 0.7613], ["Ga", 0.9617, 0.6584, 0.7755], ["Ga", 0.6286, 0.9433, 0.6593], ["Ga", 0.1526, 0.1355, 0.8182], ["O", 0.5412, 0.783, 0.6858], ["Ga", 0.1836, 0.165, 0.943], ["N", 0.5116, 0.0163, 0.9608], ["O", 0.1591, 0.8273, 0.9629], ["O", 0.3984, 0.9625, 0.6934], ["Ga", 0.1297, 0.3153, 0.8901], ["Ga", 0.3305, 0.3383, 0.6519], ["Ga", 0.6874, 0.4573, 0.8991], ["O", 0.0083, 0.0703, 0.791], ["N", 0.8691, 0.2324, 0.7475], ["O", 0.815, 0.5271, 0.8662], ["O", 0.1542, 0.8306, 0.6395], ["Ga", 0.3169, 0.8413, 0.6593], ["N", 0.7338, 0.3209, 0.9132], ["N", 0.2511, 0.5543, 0.7992], ["O", 0.0055, 0.0373, 0.8456], ["Ga", 0.1569, 0.6779, 0.9436], ["Ga", 0.8503, 0.2406, 0.6703], ["O", 0.6715, 0.8299, 0.6352], ["O", 0.6714, 0.5229, 0.6912], ["Ga", 0.4803, 0.5476, 0.8876], ["O", 0.9766, 0.6745, 0.694], ["O", 0.2266, 0.0056, 0.8175], ["O", 0.8337, 0.6754, 0.9644], ["Ga", 0.2615, 0.6559, 0.8787], ["O", 0.7014, 0.2611, 0.6892], ["Ga", 0.469, 0.3418, 0.8035], ["Ga", 0.9653, 0.8267, 0.6578], ["Ga", 0.6597, 0.636, 0.7793], ["Ga", 0.5488, 0.0742, 0.819], ["O", 0.8225, 0.1515, 0.6357], ["O", 0.5683, 0.978, 0.7393], ["O", 0.3179, 0.6765, 0.6371], ["O", 0.4918, 0.5088, 0.636], ["O", 0.0056, 0.501, 0.963], ["O", 0.5508, 0.9455, 0.8459], ["Ga", 0.2816, 0.9892, 0.7784], ["Ga", 0.9937, 0.1434, 0.7549], ["O", 0.0562, 0.1037, 0.7165], ["Ga", 0.1199, 0.7074, 0.7208], ["N", 0.4971, 0.5124, 0.9631], ["O", 0.0228, 0.5461, 0.7441], ["O", 0.6794, 0.8402, 0.9629], ["O", 0.6591, 0.3485, 0.9678], ["Ga", 0.8651, 0.8919, 0.8177], ["N", 0.9, 0.4712, 0.802], ["N", 0.6387, 0.9428, 0.9092], ["O", 0.6642, 0.3308, 0.6379], ["O", 0.5906, 0.2678, 0.8192], ["O", 0.4094, 0.9284, 0.7942], ["N", 0.8197, 0.6565, 0.6387], ["O", 0.1712, 0.3493, 0.6349], ["O", 0.5075, 0.3904, 0.8815], ["Ga", 0.3346, 0.508, 0.9481], ["O", 0.3948, 0.2442, 0.7094], ["O", 0.9004, 0.9415, 0.9092], ["O", 0.7396, 0.8212, 0.8525], ["N", 0.8357, 0.8162, 0.6884], ["O", 0.4343, 0.0895, 0.8704], ["O", 0.1801, 0.3322, 0.9631], ["O", 0.0074, 0.0384, 0.9629], ["Ga", 0.2981, 0.7381, 0.7787], ["Sc", 0.6387, 0.6656, 0.6665], ["Ga", 0.2353, 0.2719, 0.7132], ["Ga", 0.4946, 0.3181, 0.7438], ["Ga", 0.3231, 0.4985, 0.7637], ["Ga", 0.7211, 0.8311, 0.8921], ["O", 0.3655, 0.1828, 0.7732], ["Ga", 0.4416, 0.8228, 0.714], ["Ga", 0.5102, 0.9789, 0.8841], ["O", 0.8197, 0.9563, 0.7467], ["Sc", 0.1792, 0.5071, 0.6644], ["Sc", 0.8368, 0.0483, 0.9364], ["O", 0.3534, 0.8175, 0.9033], ["O", 0.0653, 0.8412, 0.8748], ["O", 0.9744, 0.2515, 0.9147], ["Ga", 0.1152, 0.8313, 0.8353], ["Ga", 0.0434, 0.9966, 0.883], ["N", 0.6621, 0.6394, 0.907], ["Ga", 0.6709, 0.6572, 0.9481], ["Ga", 0.4852, 0.8555, 0.939], ["N", 0.4814, 0.4649, 0.7676], ["N", 0.3194, 0.2993, 0.8326], ["Sc", 0.8116, 0.495, 0.665], ["N", 0.3459, 0.1807, 0.6411]]}, "structure_after_r2scan": {"lattice_angstrom": [[9.228, 5.328, 0.0], [-9.228, 5.328, 0.0], [0.0, 0.0, 45.603]], "sites_fractional": [["Si", 0.9975, 0.4953, 0.6023], ["Si", 0.1631, 0.831, 0.6021], ["Si", 0.0007, 0.9988, 0.6016], ["Si", 0.1653, 0.3322, 0.5991], ["Si", 0.3315, 0.6671, 0.6008], ["Si", 0.3349, 0.165, 0.6032], ["Si", 0.5001, 0.5006, 0.5996], ["Si", 0.669, 0.8309, 0.5992], ["Si", 0.5014, 0.9975, 0.6021], ["Si", 0.6644, 0.3302, 0.6017], ["Si", 0.8305, 0.6608, 0.6012], ["Si", 0.8316, 0.1632, 0.5999], ["C", 0.1634, 0.6647, 0.5881], ["C", 0.3326, 0.9971, 0.5889], ["C", 0.1678, 0.1654, 0.5877], ["C", 0.3328, 0.5012, 0.5868], ["C", 0.5002, 0.8315, 0.5874], ["C", 0.4994, 0.3322, 0.5875], ["C", 0.6667, 0.6643, 0.5864], ["C", 0.8346, 0.9989, 0.5867], ["C", 0.665, 0.1646, 0.5874], ["C", 0.8323, 0.4955, 0.5877], ["C", 0.9986, 0.8306, 0.5877], ["C", 0.9982, 0.3313, 0.5872], ["Si", 0.1655, 0.6663, 0.5462], ["Si", 0.3331, 0.9997, 0.5466], ["Si", 0.1671, 0.1661, 0.5461], ["Si", 0.3335, 0.5006, 0.5455], ["Si", 0.4998, 0.8331, 0.5458], ["Si", 0.4998, 0.3328, 0.546], ["Si", 0.6668, 0.666, 0.5453], ["Si", 0.8339, 0.9999, 0.5456], ["Si", 0.6659, 0.1662, 0.5459], ["Si", 0.8332, 0.499, 0.5461], ["Si", 1.0, 0.8327, 0.5461], ["Si", 0.9993, 0.3331, 0.5457], ["C", 0.1667, 0.5, 0.532], ["C", 0.3333, 0.8333, 0.532], ["C", 0.1667, 1.0, 0.532], ["C", 0.3333, 0.3333, 0.532], ["C", 0.5, 0.6667, 0.532], ["C", 0.5, 0.1667, 0.532], ["C", 0.6667, 0.5, 0.532], ["C", 0.8333, 0.8333, 0.532], ["C", 0.6667, 1.0, 0.532], ["C", 0.8333, 0.3333, 0.532], ["C", 0.0, 0.6667, 0.532], ["C", 0.0, 0.1667, 0.532], ["Si", 0.1667, 0.5, 0.4905], ["Si", 0.3333, 0.8333, 0.4905], ["Si", 0.1667, 1.0, 0.4905], ["Si", 0.3333, 0.3333, 0.4905], ["Si", 0.5, 0.6667, 0.4905], ["Si", 0.5, 0.1667, 0.4905], ["Si", 0.6667, 0.5, 0.4905], ["Si", 0.8333, 0.8333, 0.4905], ["Si", 0.6667, 1.0, 0.4905], ["Si", 0.8333, 0.3333, 0.4905], ["Si", 0.0, 0.6667, 0.4905], ["Si", 0.0, 0.1667, 0.4905], ["C", 0.1667, 0.6667, 0.4767], ["C", 0.3333, 0.0, 0.4767], ["C", 0.1667, 0.1667, 0.4767], ["C", 0.3333, 0.5, 0.4767], ["C", 0.5, 0.8333, 0.4767], ["C", 0.5, 0.3333, 0.4767], ["C", 0.6667, 0.6667, 0.4767], ["C", 0.8333, 0.0, 0.4767], ["C", 0.6667, 0.1667, 0.4767], ["C", 0.8333, 0.5, 0.4767], ["C", 0.0, 0.8333, 0.4767], ["C", 0.0, 0.3333, 0.4767], ["Si", 0.1667, 0.6667, 0.4353], ["Si", 0.3333, 0.0, 0.4353], ["Si", 0.1667, 0.1667, 0.4353], ["Si", 0.3333, 0.5, 0.4353], ["Si", 0.5, 0.8333, 0.4353], ["Si", 0.5, 0.3333, 0.4353], ["Si", 0.6667, 0.6667, 0.4353], ["Si", 0.8333, 0.0, 0.4353], ["Si", 0.6667, 0.1667, 0.4353], ["Si", 0.8333, 0.5, 0.4353], ["Si", 0.0, 0.8333, 0.4353], ["Si", 0.0, 0.3333, 0.4353], ["C", 1.0, 0.5, 0.4216], ["C", 0.1667, 0.8333, 0.4216], ["C", 0.0, 0.0, 0.4216], ["C", 0.1667, 0.3333, 0.4216], ["C", 0.3333, 0.6667, 0.4216], ["C", 0.3333, 0.1667, 0.4216], ["C", 0.5, 0.5, 0.4216], ["C", 0.6667, 0.8333, 0.4216], ["C", 0.5, 1.0, 0.4216], ["C", 0.6667, 0.3333, 0.4216], ["C", 0.8333, 0.6667, 0.4216], ["C", 0.8333, 0.1667, 0.4216], ["Si", 1.0, 0.5, 0.3801], ["Si", 0.1667, 0.8333, 0.3801], ["Si", 0.0, 0.0, 0.3801], ["Si", 0.1667, 0.3333, 0.3801], ["Si", 0.3333, 0.6667, 0.3801], ["Si", 0.3333, 0.1667, 0.3801], ["Si", 0.5, 0.5, 0.3801], ["Si", 0.6667, 0.8333, 0.3801], ["Si", 0.5, 1.0, 0.3801], ["Si", 0.6667, 0.3333, 0.3801], ["Si", 0.8333, 0.6667, 0.3801], ["Si", 0.8333, 0.1667, 0.3801], ["C", 0.1667, 0.6667, 0.3662], ["C", 0.3333, 0.0, 0.3662], ["C", 0.1667, 0.1667, 0.3662], ["C", 0.3333, 0.5, 0.3662], ["C", 0.5, 0.8333, 0.3662], ["C", 0.5, 0.3333, 0.3662], ["C", 0.6667, 0.6667, 0.3662], ["C", 0.8333, 0.0, 0.3662], ["C", 0.6667, 0.1667, 0.3662], ["C", 0.8333, 0.5, 0.3662], ["C", 0.0, 0.8333, 0.3662], ["C", 0.0, 0.3333, 0.3662], ["H", 0.1667, 0.6667, 0.3428], ["H", 0.3333, 0.0, 0.3428], ["H", 0.1667, 0.1667, 0.3428], ["H", 0.3333, 0.5, 0.3428], ["H", 0.5, 0.8333, 0.3428], ["H", 0.5, 0.3333, 0.3428], ["H", 0.6667, 0.6667, 0.3428], ["H", 0.8333, 0.0, 0.3428], ["H", 0.6667, 0.1667, 0.3428], ["H", 0.8333, 0.5, 0.3428], ["H", 0.0, 0.8333, 0.3428], ["H", 0.0, 0.3333, 0.3428], ["Si", 0.999, 0.4983, 0.9998], ["Si", 0.1666, 0.8343, 0.9984], ["Si", 0.0023, 0.0054, 0.9996], ["Si", 0.1675, 0.3313, 0.0004], ["Si", 0.3342, 0.6703, 0.9993], ["Si", 0.3352, 0.1672, 0.9998], ["Si", 0.4995, 0.4999, 0.0002], ["Si", 0.6693, 0.8337, 0.9999], ["Si", 0.5018, 0.0036, 0.9982], ["Si", 0.6649, 0.3378, 0.0021], ["Si", 0.8367, 0.6686, 0.0], ["Si", 0.8301, 0.1709, 0.0004], ["C", 0.1662, 0.6672, 0.013], ["C", 0.3338, 0.9997, 0.0129], ["C", 0.1681, 0.1674, 0.014], ["C", 0.3316, 0.5015, 0.0133], ["C", 0.5018, 0.8352, 0.0125], ["C", 0.4972, 0.3341, 0.0148], ["C", 0.6683, 0.6676, 0.0139], ["C", 0.8337, 0.003, 0.0128], ["C", 0.6653, 0.1687, 0.0144], ["C", 0.8363, 0.5026, 0.0141], ["C", 0.0022, 0.8378, 0.0128], ["C", 0.0009, 0.333, 0.0132], ["Si", 0.1666, 0.6668, 0.0548], ["Si", 0.3335, 0.9998, 0.0546], ["Si", 0.167, 0.1666, 0.0553], ["Si", 0.3328, 0.5002, 0.055], ["Si", 0.5001, 0.8336, 0.0547], ["Si", 0.499, 0.3332, 0.0555], ["Si", 0.6669, 0.6666, 0.0551], ["Si", 0.8333, 0.0003, 0.0549], ["Si", 0.6658, 0.1664, 0.0553], ["Si", 0.8342, 0.5007, 0.0553], ["Si", 0.0007, 0.8345, 0.0547], ["Si", 0.0001, 0.3332, 0.0551], ["C", 0.1667, 0.5, 0.0689], ["C", 0.3333, 0.8333, 0.0689], ["C", 0.1667, 1.0, 0.0689], ["C", 0.3333, 0.3333, 0.0689], ["C", 0.5, 0.6667, 0.0689], ["C", 0.5, 0.1667, 0.0689], ["C", 0.6667, 0.5, 0.0689], ["C", 0.8333, 0.8333, 0.0689], ["C", 0.6667, 1.0, 0.0689], ["C", 0.8333, 0.3333, 0.0689], ["C", 0.0, 0.6667, 0.0689], ["C", 0.0, 0.1667, 0.0689], ["Si", 0.1667, 0.5, 0.1104], ["Si", 0.3333, 0.8333, 0.1104], ["Si", 0.1667, 1.0, 0.1104], ["Si", 0.3333, 0.3333, 0.1104], ["Si", 0.5, 0.6667, 0.1104], ["Si", 0.5, 0.1667, 0.1104], ["Si", 0.6667, 0.5, 0.1104], ["Si", 0.8333, 0.8333, 0.1104], ["Si", 0.6667, 1.0, 0.1104], ["Si", 0.8333, 0.3333, 0.1104], ["Si", 0.0, 0.6667, 0.1104], ["Si", 0.0, 0.1667, 0.1104], ["C", 0.1667, 0.6667, 0.1243], ["C", 0.3333, 0.0, 0.1243], ["C", 0.1667, 0.1667, 0.1243], ["C", 0.3333, 0.5, 0.1243], ["C", 0.5, 0.8333, 0.1243], ["C", 0.5, 0.3333, 0.1243], ["C", 0.6667, 0.6667, 0.1243], ["C", 0.8333, 0.0, 0.1243], ["C", 0.6667, 0.1667, 0.1243], ["C", 0.8333, 0.5, 0.1243], ["C", 0.0, 0.8333, 0.1243], ["C", 0.0, 0.3333, 0.1243], ["Si", 0.1667, 0.6667, 0.1656], ["Si", 0.3333, 0.0, 0.1656], ["Si", 0.1667, 0.1667, 0.1656], ["Si", 0.3333, 0.5, 0.1656], ["Si", 0.5, 0.8333, 0.1656], ["Si", 0.5, 0.3333, 0.1656], ["Si", 0.6667, 0.6667, 0.1656], ["Si", 0.8333, 0.0, 0.1656], ["Si", 0.6667, 0.1667, 0.1656], ["Si", 0.8333, 0.5, 0.1656], ["Si", 0.0, 0.8333, 0.1656], ["Si", 0.0, 0.3333, 0.1656], ["C", 1.0, 0.5, 0.1793], ["C", 0.1667, 0.8333, 0.1793], ["C", 0.0, 0.0, 0.1793], ["C", 0.1667, 0.3333, 0.1793], ["C", 0.3333, 0.6667, 0.1793], ["C", 0.3333, 0.1667, 0.1793], ["C", 0.5, 0.5, 0.1793], ["C", 0.6667, 0.8333, 0.1793], ["C", 0.5, 1.0, 0.1793], ["C", 0.6667, 0.3333, 0.1793], ["C", 0.8333, 0.6667, 0.1793], ["C", 0.8333, 0.1667, 0.1793], ["Si", 1.0, 0.5, 0.2208], ["Si", 0.1667, 0.8333, 0.2208], ["Si", 0.0, 0.0, 0.2208], ["Si", 0.1667, 0.3333, 0.2208], ["Si", 0.3333, 0.6667, 0.2208], ["Si", 0.3333, 0.1667, 0.2208], ["Si", 0.5, 0.5, 0.2208], ["Si", 0.6667, 0.8333, 0.2208], ["Si", 0.5, 1.0, 0.2208], ["Si", 0.6667, 0.3333, 0.2208], ["Si", 0.8333, 0.6667, 0.2208], ["Si", 0.8333, 0.1667, 0.2208], ["C", 0.1667, 0.6667, 0.2347], ["C", 0.3333, 0.0, 0.2347], ["C", 0.1667, 0.1667, 0.2347], ["C", 0.3333, 0.5, 0.2347], ["C", 0.5, 0.8333, 0.2347], ["C", 0.5, 0.3333, 0.2347], ["C", 0.6667, 0.6667, 0.2347], ["C", 0.8333, 0.0, 0.2347], ["C", 0.6667, 0.1667, 0.2347], ["C", 0.8333, 0.5, 0.2347], ["C", 0.0, 0.8333, 0.2347], ["C", 0.0, 0.3333, 0.2347], ["H", 0.1667, 0.6667, 0.2581], ["H", 0.3333, 0.0, 0.2581], ["H", 0.1667, 0.1667, 0.2581], ["H", 0.3333, 0.5, 0.2581], ["H", 0.5, 0.8333, 0.2581], ["H", 0.5, 0.3333, 0.2581], ["H", 0.6667, 0.6667, 0.2581], ["H", 0.8333, 0.0, 0.2581], ["H", 0.6667, 0.1667, 0.2581], ["H", 0.8333, 0.5, 0.2581], ["H", 0.0, 0.8333, 0.2581], ["H", 0.0, 0.3333, 0.2581], ["N", 0.2015, 0.1633, 0.899], ["Ga", 0.6405, 0.1934, 0.9456], ["Sc", 0.496, 0.1613, 0.6692], ["Ga", 0.6845, 0.9359, 0.7696], ["Ga", 0.7605, 0.4433, 0.8286], ["Ga", 0.0077, 0.6271, 0.879], ["Ga", 0.0387, 0.3708, 0.7306], ["O", 0.7202, 0.0944, 0.7954], ["O", 0.2499, 0.6807, 0.6944], ["O", 0.9955, 0.483, 0.639], ["Ga", 0.5759, 0.7702, 0.8344], ["O", 0.3031, 0.4714, 0.9071], ["N", 0.3331, 0.673, 0.9595], ["N", 0.426, 0.6169, 0.8578], ["O", 0.6568, 0.2688, 0.7503], ["Ga", 0.8707, 0.9629, 0.7067], ["Ga", 0.6992, 0.1492, 0.7246], ["Ga", 0.31, 0.454, 0.8331], ["N", 0.6729, 0.7915, 0.7971], ["O", 0.3294, 0.1632, 0.9639], ["Ga", 0.8035, 0.2818, 0.7774], ["N", 0.0873, 0.5653, 0.908], ["O", 0.953, 0.7497, 0.8127], ["Ga", 0.083, 0.4924, 0.8219], ["O", 0.2988, 0.4052, 0.6851], ["O", 0.0162, 0.3648, 0.69], ["O", 0.642, 0.5094, 0.8159], ["O", 0.8232, 0.181, 0.964], ["N", 0.1451, 0.6546, 0.8472], ["O", 0.7729, 0.0491, 0.6893], ["Ga", 0.3681, 0.1984, 0.8725], ["O", 0.0043, 0.9927, 0.6371], ["N", 0.1793, 0.3243, 0.7451], ["Ga", 0.9348, 0.3853, 0.9261], ["Ga", 0.8214, 0.654, 0.7159], ["O", 0.1265, 0.3783, 0.8533], ["N", 0.5005, 0.9891, 0.6406], ["O", 0.3911, 0.6751, 0.7477], ["N", 0.814, 0.6304, 0.7559], ["N", 0.1718, 0.783, 0.7622], ["Ga", 0.967, 0.6397, 0.7767], ["Ga", 0.6306, 0.9373, 0.6592], ["Ga", 0.1603, 0.1174, 0.8185], ["O", 0.5486, 0.7747, 0.6856], ["Ga", 0.185, 0.1581, 0.9432], ["N", 0.5155, 0.0095, 0.9604], ["O", 0.1609, 0.8222, 0.9626], ["O", 0.4077, 0.9533, 0.6936], ["Ga", 0.134, 0.3011, 0.8902], ["Ga", 0.3348, 0.333, 0.6517], ["Ga", 0.6943, 0.4467, 0.8996], ["O", 0.0164, 0.053, 0.7912], ["N", 0.8761, 0.2127, 0.747], ["O", 0.8199, 0.5115, 0.8663], ["O", 0.156, 0.8281, 0.6399], ["Ga", 0.3207, 0.838, 0.6594], ["N", 0.7419, 0.3106, 0.9132], ["N", 0.2587, 0.5353, 0.7995], ["O", 0.015, 0.019, 0.8459], ["Ga", 0.1606, 0.6721, 0.9439], ["Ga", 0.8581, 0.2308, 0.6706], ["O", 0.6746, 0.8253, 0.6352], ["O", 0.6721, 0.513, 0.6908], ["Ga", 0.4865, 0.5346, 0.8881], ["O", 0.9703, 0.635, 0.697], ["O", 0.2337, 0.9869, 0.8176], ["O", 0.8359, 0.6713, 0.9644], ["Ga", 0.2682, 0.6407, 0.8793], ["O", 0.7091, 0.2504, 0.6892], ["Ga", 0.4757, 0.3224, 0.8036], ["Ga", 0.9697, 0.8269, 0.656], ["Ga", 0.6666, 0.6168, 0.7799], ["Ga", 0.5599, 0.0563, 0.8181], ["O", 0.8215, 0.1459, 0.6357], ["O", 0.5768, 0.9607, 0.7393], ["O", 0.3191, 0.6728, 0.6374], ["O", 0.4941, 0.5048, 0.6361], ["O", 0.0089, 0.4965, 0.9633], ["O", 0.5577, 0.931, 0.846], ["Ga", 0.2896, 0.9705, 0.7788], ["Ga", 0.0022, 0.1243, 0.7548], ["O", 0.0638, 0.0889, 0.7157], ["Ga", 0.1212, 0.6836, 0.7223], ["N", 0.4979, 0.5082, 0.9629], ["O", 0.0436, 0.5265, 0.7468], ["O", 0.6806, 0.8343, 0.9628], ["O", 0.6586, 0.3426, 0.9671], ["Ga", 0.8723, 0.8754, 0.8181], ["N", 0.9062, 0.4517, 0.8025], ["N", 0.6426, 0.9303, 0.9092], ["O", 0.6649, 0.3263, 0.6379], ["O", 0.5974, 0.2474, 0.8193], ["O", 0.4182, 0.91, 0.7938], ["N", 0.8238, 0.653, 0.6387], ["O", 0.1757, 0.3457, 0.6351], ["O", 0.5124, 0.377, 0.8827], ["Ga", 0.3351, 0.5015, 0.9481], ["O", 0.4041, 0.2314, 0.7093], ["O", 0.9056, 0.9338, 0.9091], ["O", 0.7471, 0.8098, 0.8527], ["N", 0.8499, 0.8038, 0.6889], ["O", 0.4388, 0.0768, 0.8713], ["O", 0.1814, 0.3273, 0.9631], ["O", 0.0083, 0.0328, 0.963], ["Ga", 0.3041, 0.718, 0.7787], ["Sc", 0.6447, 0.6591, 0.6662], ["Ga", 0.2433, 0.2575, 0.7127], ["Ga", 0.503, 0.3008, 0.744], ["Ga", 0.3305, 0.481, 0.7638], ["Ga", 0.7269, 0.8211, 0.8922], ["O", 0.374, 0.1642, 0.7733], ["Ga", 0.4456, 0.809, 0.7139], ["Ga", 0.5143, 0.9654, 0.884], ["O", 0.8279, 0.9376, 0.7465], ["Sc", 0.184, 0.5006, 0.6644], ["Sc", 0.84, 0.0383, 0.9369], ["O", 0.3582, 0.8043, 0.9029], ["O", 0.0703, 0.8252, 0.8751], ["O", 0.9803, 0.2406, 0.9149], ["Ga", 0.1209, 0.8137, 0.8358], ["Ga", 0.0505, 0.9816, 0.8838], ["N", 0.6683, 0.6295, 0.9071], ["Ga", 0.6725, 0.6491, 0.9482], ["Ga", 0.4908, 0.8478, 0.9396], ["N", 0.4885, 0.4464, 0.7679], ["N", 0.3272, 0.2816, 0.8328], ["Sc", 0.8168, 0.4891, 0.6647], ["N", 0.3485, 0.1745, 0.6412]]}, "definitions": "The barrier for holes is the channel's valence edge less the insulator's, and that for electrons is the insulator's conduction edge less the channel's. By our own rule, the glass's valence edge passes over one filled level for every 20 anions, which in oxides usually puts it 0.2 to 0.7 eV under the highest, and with nitrogen can put it further. Its conduction edge passes over up to as many empty levels that are spread over fewer than ten atoms.", "run_times": ["r²SCAN and HSE06 on the channel's crystal (8 atoms): 8 s on 16 vCPUs (Intel Xeon).", "melt, quench and vibrations of the glass with PET-MAD, 6 runs (129 atoms): 952 to 2,418 s each on 4 vCPUs (AMD EPYC, Intel Xeon).", "r²SCAN relaxation of the glass in the DFT code, 6 runs (129 atoms): 241 to 746 s each on 16 vCPUs (AMD EPYC, Intel Xeon).", "levels of the glass in the DFT code, once with HSE06 and twice with dielectric-dependent PBE0, 6 runs (129 atoms): 669 to 1,073 s each on 16 vCPUs (AMD EPYC, Intel Xeon).", "melt and quench of the insulator on the channel with PET-MAD, 10 runs (296 atoms): 931 to 2,031 s each on 16 vCPUs (AMD EPYC, Intel Xeon).", "r²SCAN relaxation of the stack in the DFT code, 10 runs (392 atoms): 174 to 614 s each on 16 vCPUs (AMD EPYC, Intel Xeon)."]}